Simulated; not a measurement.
{"formula": "CuAlO2", "space_group": "P6_3/mmc", "property": "lattice thermal conductivity", "of": {"temperature_K": 300}, "method": {"name": "the phonons' Boltzmann equation with three-phonon, four-phonon and isotope scattering, and wave-like tunnelling between branches, on forces from r²SCAN", "program": "The DFT code, phono3py 4.13 and FourPhonon 1.3, with our own scripts for the force constants", "known_error": "In our test of r²SCAN near 300 K on 44 crystals that are bonded in three dimensions, it lay typically 13% above single crystals' measured values and 50% above polycrystals', and one in ten was off by a factor of 2."}, "notes": ["The crystal is taken as perfectly ordered, and any mixing of its elements on one kind of site, as in a solid solution, would usually lower the conductivity, and greatly if their masses differ widely.", "The conductivity is a mean over directions, for the perfect lattice as it is at 0 K, whether or not that survives to this temperature.", "The force constants were fitted to the forces in 78 randomly displaced supercells, with Born charges found by perturbation theory with r²SCAN.", "The strongest bonds set the cubic forces' share, which says little of a loosely held atom.", "The carriers' medians are weighted by the heat that each mode carries, and that of the free path needn't be the product of the other two. These medians follow whichever modes still carry the heat, so more scattering can raise them.", "Branches are counted from the lowest at each wavevector.", "The phonons' mesh has 1,445 wavevectors, and a listed mode's share of the heat is that of all its equivalent wavevectors together. The modes nearest Γ also stand for the longer waves that the mesh misses, so their shares, and those of the lowest frequencies, depend on the mesh.", "The grains' walls are taken to scatter every phonon.", "Wavevectors q are in the reciprocal axes of the conventional cell.", "The remaining notes are on the crystal's structure and ground state.", "r²SCAN puts Cu's and Ag's filled d levels too high, so such a compound's gap is typically 0.8 to 1.5 eV too narrow, and can close."], "structure": {"cell": {"a": 2.845, "c": 11.295}, "sites": [["Cu", "2c", "1/3", "2/3", 0.25], ["Al", "2a", 0, 0, 0], ["O", "4f", "1/3", "2/3", 0.0853]], "relaxed_in": "r²SCAN", "starting_structure": "a measured one from the Crystallography Open Database"}, "values": {"conductivity_W_per_m_K": 64, "conductivity_by_axis_W_per_m_K": {"a": 56, "b": 56, "c": 81}, "isotopically_pure_conductivity_W_per_m_K": 65, "conductivity_in_100_nm_grains_W_per_m_K": 31, "lattice_thermal_diffusivity_mm2_per_s": 22, "isochoric_heat_capacity_MJ_per_m3_K": 2.95, "heat_carriers": {"median_free_path_nm": 78, "median_speed_km_per_s": 4.9, "median_lifetime_ps": 16, "percent_of_heat_capacity_that_carries_half_the_heat": 2.1}, "frequency_below_which_heat_is_carried_cm-1": {"50%": 135, "90%": 385}, "percent_of_heat_by_frequency_cm-1": {"0 to 50": 15, "50 to 100": 29, "100 to 150": 10, "150 to 200": 13, "200 to 250": 9, "250 to 300": 6, "300 to 350": 5, "350 to 400": 5, "400 to 450": 4, "over 450": 5}, "percent_of_heat_by_branch": {"1": 16, "2": 14, "3": 12, "4": 2, "5": 13, "6": 7, "7 to 24": 36}, "modes_that_carry_the_most_heat": [{"branch": 3, "at": "q = (1/17, 0, 1/5)", "equivalent_wavevectors": 12, "frequency_cm-1": 74, "speed_km_per_s": 8.2, "lifetime_ps": 80, "percent_of_heat": 5.7}, {"branch": 1, "at": "q = (1/17, 0, 0)", "equivalent_wavevectors": 6, "frequency_cm-1": 24, "speed_km_per_s": 3.1, "lifetime_ps": 640, "percent_of_heat": 4.2}, {"branch": 1, "at": "q = (0, 0, 1/5)", "equivalent_wavevectors": 2, "frequency_cm-1": 18, "speed_km_per_s": 3.0, "lifetime_ps": 1900, "percent_of_heat": 2.8}, {"branch": 2, "at": "q = (0, 0, 1/5)", "equivalent_wavevectors": 2, "frequency_cm-1": 18, "speed_km_per_s": 3.0, "lifetime_ps": 1900, "percent_of_heat": 2.8}, {"branch": 2, "at": "q = (1/17, 0, 1/5)", "equivalent_wavevectors": 12, "frequency_cm-1": 54, "speed_km_per_s": 4.9, "lifetime_ps": 90, "percent_of_heat": 2.3}, {"branch": 3, "at": "q = (0, 0, 1/5)", "equivalent_wavevectors": 2, "frequency_cm-1": 64, "speed_km_per_s": 11, "lifetime_ps": 120, "percent_of_heat": 2.3}, {"branch": 2, "at": "q = (1/17, 1/17, 1/5)", "equivalent_wavevectors": 12, "frequency_cm-1": 68, "speed_km_per_s": 5.8, "lifetime_ps": 68, "percent_of_heat": 2.0}, {"branch": 3, "at": "q = (1/17, 0, 0)", "equivalent_wavevectors": 6, "frequency_cm-1": 58, "speed_km_per_s": 6.2, "lifetime_ps": 70, "percent_of_heat": 1.8}], "heat_capacity_weighted_anharmonic_linewidth_percent_of_frequency": 1.4, "cubic_forces_at_classical_thermal_displacements_percent_of_harmonic": 14, "four_phonon_percent_of_heat_carrying_phonons_scattering": 7, "tunnelling_percent_of_conductivity": 0}, "measured": ["Measured on CuAlO2 (delafossite, R-3m): thermal conductivity 3.5 W/(m K) (298 K).", "Measured on CuAlO2 (delafossite, R-3m): thermal conductivity 3.5 W/(m K) (298 K, bulk material)."], "ground_state": {"method": "r²SCAN", "program": "dft", "energy_above_hull_meV_per_atom": 0, "magnetic_order": "none"}, "notes_on_the_results": {"notes": ["The conductivity would be 11% higher without four-phonon scattering, and 2% lower in the relaxation-time approximation.", "Our own correction for the longest sound waves, which phono3py's mesh samples poorly, gives 10% of the conductivity.", "A separate calculation of its harmonic spectrum, by frozen waves, found no imaginary mode at its own wavevectors."]}, "run_times": {"this_property": ["Drawing of randomly displaced supercells: 1 s on 4 vCPUs (Intel Xeon).", "r²SCAN single point, 80 runs: from 7 s (24 atoms, 18 k-points) to 38 s (40 atoms, 10 k-points) on 4 vCPUs (AMD EPYC), summing to 23 min.", "r²SCAN single point, 2 runs (40 atoms, 24 k-points): 10 to 13 s each on 16 vCPUs (AMD EPYC).", "r²SCAN DFPT permittivity and Born charges with their ground state (8 atoms, 300 k-points, 400-point k-mesh for the field's response in a reduced basis): 2.3 min on 4 vCPUs (AMD EPYC).", "phono3py and FourPhonon, phonon Boltzmann transport with three-phonon scattering and randomly sampled four-phonon processes, after a fit of force constants to given forces (8 atoms, 1,445 three-phonon q-points): 4.4 min on 16 vCPUs (AMD EPYC).", "Together these used 3.0 vCPU-hours."]}}